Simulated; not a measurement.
{"formula": "Li2SnSe3·7H2O", "space_group": "P-1", "property": "Bader charges", "method": {"name": "r²SCAN+rVV10, with Bader's analysis of the density", "program": "our DFT code", "known_error": "In our tests on over 100 crystals, our DFT code's and VASP's mean charges of an element differed by 0.01 e in the median, and by about 0.3 e at most, in perchlorates, where our DFT code's match a calculation with all the electrons."}, "notes": ["Sites are numbered by element in the order of the structure's list, and are given only where an element's atoms differ by 0.05 e or more.", "A Bader charge is not an oxidation state: in a salt it's usually smaller, and in an alloy it also counts how the atoms share the space.", "Our own script averages the atoms' charges, and gives any maximum of the density on a bond between two like atoms of a non-metal or metalloid to those atoms.", "The values leave out spin–orbit coupling.", "The remaining notes are on the crystal's structure and ground state.", "In a crystal of molecules, the gap in r²SCAN+rVV10 was typically 35 to 45% narrower than by G₀W₀ in our tests."], "values": {"mean_charges_e": {"Li": 0.9, "Sn": 1.25, "O": -1.28, "H": 0.6, "Se": -0.86}, "charges_of_unlike_sites_e": {"H1": 0.63, "H2": 0.6, "H3": 0.59, "H4": 0.63, "H5": 0.58, "H6": 0.6, "H7": 0.59, "H8": 0.59, "H9": 0.59, "H10": 0.64, "H11": 0.63, "H12": 0.59, "H13": 0.59, "H14": 0.59, "Se1": -0.87, "Se2": -0.81, "Se3": -0.9}, "mean_basin_volumes_Å3": {"Li": 3.1, "Sn": 21.6, "O": 20.0, "H": 2.3, "Se": 38.9}}, "structure": {"cell": {"a": 7.186, "b": 9.456, "c": 10.47, "alpha": 77.21, "beta": 70.81, "gamma": 74.39}, "sites": [["Li", "2i", 0.06, 0.2595, 0.1321], ["Li", "2i", 0.3041, 0.9213, 0.7807], ["Sn", "2i", 0.4022, 0.6222, 0.3768], ["O", "2i", 0.0756, 0.3254, 0.94], ["O", "2i", 0.1067, 0.4184, 0.2021], ["O", "2i", 0.1092, 0.1012, 0.7925], ["O", "2i", 0.2053, 0.7601, 0.7502], ["O", "2i", 0.2532, 0.0726, 0.1369], ["O", "2i", 0.3633, 0.8757, 0.9548], ["O", "2i", 0.4464, 0.0962, 0.3618], ["H", "2i", 0.0132, 0.5873, 0.0951], ["H", "2i", 0.018, 0.4437, 0.2907], ["H", "2i", 0.0413, 0.1425, 0.7216], ["H", "2i", 0.0918, 0.1818, 0.8426], ["H", "2i", 0.2074, 0.3545, 0.905], ["H", "2i", 0.2366, 0.4406, 0.1939], ["H", "2i", 0.2267, 0.0103, 0.2268], ["H", "2i", 0.2058, 0.777, 0.6536], ["H", "2i", 0.3015, 0.6662, 0.7652], ["H", "2i", 0.2991, 0.9446, 0.0227], ["H", "2i", 0.3897, 0.0899, 0.1171], ["H", "2i", 0.362, 0.0231, 0.4026], ["H", "2i", 0.388, 0.7773, 0.0087], ["H", "2i", 0.3903, 0.1752, 0.4179], ["Se", "2i", 0.1478, 0.8497, 0.438], ["Se", "2i", 0.2787, 0.3981, 0.5477], ["Se", "2i", 0.4918, 0.446, 0.8572]], "relaxed_in": "r²SCAN+rVV10", "starting_structure": "a measured one from the Crystallography Open Database"}, "ground_state": {"method": "r²SCAN+rVV10", "program": "our DFT code", "energy_above_hull_meV_per_atom": 0, "magnetic_order": "none"}, "run_times": {"this_property": ["Our DFT code, r²SCAN+rVV10 single point with Bader charges (54 atoms, 72 k-points): 40 s on 16 vCPUs (AMD EPYC)."]}}